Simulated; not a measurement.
{"formula": "C16H14Cl2Mo2N6O5", "space_group": "P-1", "property": "orbital make-up of the electronic states", "method": {"name": "r²SCAN+rVV10, with Löwdin's projections of the states", "program": "our DFT code", "known_error": "In our tests on 61 crystals, our DFT code and VASP agreed within 0.05 eV on a centre and 1 point on a share nine times in ten, but another choice of orbitals often changes a share by 10 to 60% of itself, and typically moves a centre by 0.1 eV, or by 0.3 for an early metal's d and 0.7 for a metal's p."}, "notes": ["Our DFT code projects the states on free atoms' orbitals, made orthogonal by Löwdin's method, and our own script averages over energy, so counts and shares are approximate.", "A shell's centre is the mean energy of the middle 80% of its filled states, over all its element's atoms, and its marks are the means around their 10% and 90% points. Its count includes its share of the bonds, so a formally empty shell has one too.", "Energies are from the valence-band top, and states are counted down to −12 eV. A shell may have gaps between its marks, so its centre is a mean and needn't be a level. Weight in a distant band can pull a mark far out, and the centre too.", "The shares of the highest filled and the lowest empty state are means over any states that are degenerate with them. Those within 0.3 eV can differ, since a flatter band nearby can outweigh that state.", "The rest of the states lies in shells that aren't named, such as most elements' outer s, or in no orbital, as between the atoms. Most metals' empty p shells aren't projected on, so their neighbours' counts and shares take in part of that weight.", "The remaining notes are on the crystal's structure and ground state.", "In a crystal of molecules, the gap in r²SCAN+rVV10 was typically 35 to 45% narrower than by G₀W₀ in our tests."], "caution": "Some of these results are doubtful; see the notes after them.", "values": {"filled_shells": {"Mo 4d": {"electrons_per_atom": 3.5, "centre_eV": -4.24, "lower_mark_eV": -5.8, "upper_mark_eV": -3.2}, "C 2p": {"electrons_per_atom": 2.8, "centre_eV": -4.71, "lower_mark_eV": -9.8, "upper_mark_eV": -0.8}, "O 2p": {"electrons_per_atom": 4.6, "centre_eV": -2.78, "lower_mark_eV": -5.1, "upper_mark_eV": -1.2}, "N 2p": {"electrons_per_atom": 3.4, "centre_eV": -4.86, "lower_mark_eV": -9.8, "upper_mark_eV": -0.9}, "H 1s": {"electrons_per_atom": 0.7, "centre_eV": -6.1, "lower_mark_eV": -10.1, "upper_mark_eV": -3.3}, "Cl 3p": {"electrons_per_atom": 5.5, "centre_eV": -1.66, "lower_mark_eV": -3.4, "upper_mark_eV": -0.8}}, "shares_within_0.3_eV_of_the_valence_band_top_percent": {"C 2p": 67, "N 2p": 27, "Cl 3p": 3, "O 2p": 1, "the rest": 1}, "shares_within_0.3_eV_of_the_conduction_band_bottom_percent": {"Mo 4d": 57, "O 2p": 23, "C 2p": 8, "Cl 3p": 7, "N 2p": 2, "the rest": 3}, "shares_of_the_highest_filled_state_percent": {"C 2p": 72, "N 2p": 23, "Cl 3p": 3, "O 2p": 2, "the rest": 1}, "shares_of_the_lowest_empty_state_percent": {"Mo 4d": 54, "O 2p": 23, "C 2p": 10, "Cl 3p": 7, "N 2p": 3, "the rest": 4}}, "structure": {"cell": {"a": 7.573, "b": 7.721, "c": 9.938, "alpha": 69.36, "beta": 83.63, "gamma": 73.86}, "sites": [["Mo", "2i", 0.1041, 0.0454, 0.1428], ["C", "2i", 0.0409, 0.6225, 0.2855], ["C", "2i", 0.0482, 0.5229, 0.6533], ["C", "2i", 0.2131, 0.1514, 0.6737], ["C", "2i", 0.226, 0.4771, 0.6013], ["C", "2i", 0.2278, 0.5901, 0.2293], ["C", "2i", 0.3099, 0.2888, 0.6109], ["C", "2i", 0.3636, 0.4236, 0.23], ["C", "2i", 0.4865, 0.5112, 0.8388], ["O", "1a", 0, 0, 0], ["O", "2i", 0.0702, 0.7708, 0.8367], ["O", "2i", 0.2791, 0.1401, 0.0483], ["N", "2i", 0.0415, 0.1944, 0.7245], ["N", "2i", 0.2924, 0.745, 0.1645], ["N", "2i", 0.4649, 0.6809, 0.1238], ["H", "2i", 0.0214, 0.3313, 0.3537], ["H", "2i", 0.2721, 0.0024, 0.6839], ["H", "2i", 0.2969, 0.5889, 0.5522], ["H", "2i", 0.3533, 0.2776, 0.2735], ["H", "2i", 0.3499, 0.586, 0.8623], ["H", "2i", 0.4489, 0.2463, 0.5723], ["H", "2i", 0.4569, 0.2274, 0.9341], ["Cl", "2i", 0.2201, 0.969, 0.3796]], "relaxed_in": "r²SCAN+rVV10", "starting_structure": "a measured one from the Crystallography Open Database"}, "ground_state": {"method": "r²SCAN+rVV10", "program": "our DFT code", "energy_above_hull_meV_per_atom": 232, "magnetic_order": "none"}, "notes_on_the_results": {"notes": ["What a shell has below the lowest energy that is counted, as in the 2s bands of N, O and F, is left out, so its count can be short. That limit may run through a band here, so the marks and centres of H 1s may depend on it."]}, "run_times": {"this_property": ["Our DFT code, r²SCAN+rVV10 single point with density of states (45 atoms, 48 k-points, 384-point k-mesh for the density of states): 2.8 min on 16 vCPUs (Intel Xeon)."]}}